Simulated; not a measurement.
{"formula": "Pd2PtCu4", "space_group": "Immm", "property": "plasma frequency and Fermi velocity", "method": {"name": "r²SCAN", "program": "The DFT code and BoltzTraP2 26.3.1", "known_error": "In our tests on 28 metals, its plasma frequencies missed the measured ones by 13% in the median and were mostly too high, most of all in the magnets Fe and FeSn, at 1.7 and 2.6 times the measured."}, "notes": ["BoltzTraP2 interpolated the bands from 2715 irreducible k-points. The sums over the Fermi surface are at 300 K, without spin–orbit coupling. The plasma frequency is Drude's, unscreened. All electrons are taken to have one mean free path λ, which isn't calculated. Correlations that make electrons heavier are left out."], "values": {"plasma_frequency_eV": 5.1, "rms_fermi_velocity_1e5_m_per_s": 6.23, "resistivity_times_mean_free_path_1e-16_ohm_m2": 12.6, "lowest_plasma_frequency_eV": 4.26, "highest_plasma_frequency_eV": 6.34, "resistivity_times_mean_free_path_along_best_axis_1e-16_ohm_m2": 8.43, "resistivity_times_mean_free_path_along_worst_axis_1e-16_ohm_m2": 17.8}, "structure": {"cell": {"a": 2.673, "b": 4.394, "c": 16.117}, "sites": [["Pd", "4i", 0, 0, 0.2792], ["Pt", "2a", 0, 0, 0], ["Cu", "4j", 0.5, 0, 0.1357], ["Cu", "4j", 0.5, 0, 0.4188]], "relaxed_in": "r²SCAN", "starting_structure": "a calculated one from the Alexandria database"}, "ground_state": {"method": "r²SCAN", "program": "dft", "energy_above_hull_meV_per_atom": 106, "magnetic_order": "none"}, "notes_on_the_results": {"notes": ["The plasma frequency is 6.34 eV along a, 4.42 along b and 4.26 along c, with a root mean square of 5.10. On their own k-mesh, these sums have 0.35 states per eV and atom at the Fermi level.", "The resistivity times λ is 8.43 × 10⁻¹⁶ Ω m² along a, 15.7 along b and 17.8 along c, with a harmonic mean of 12.6."]}, "run_times": {"this_property": ["r²SCAN single point with band energies (7 atoms, 512 k-points, bands at 142 k-points): 25 s on 4 vCPUs (Intel Xeon).", "r²SCAN single point with band energies, 8 runs (7 atoms, 512 k-points): from 9 s (bands at 320 k-points) to 33 s (bands at 905 k-points) on 16 vCPUs, summing to 2.1 min.", "BoltzTraP2, band interpolation and Boltzmann transport, 4 runs (7 atoms, 9 bands): from 13 s (142 irreducible k-points) to 63 s (2,715 irreducible k-points) on 4 vCPUs (AMD EPYC), summing to 1.8 min.", "Together these used 43 vCPU-minutes."]}}